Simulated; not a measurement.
{"formula": "EuSnF7", "space_group": "P2_1", "property": "Bader charges", "method": {"name": "r²SCAN, with Bader's analysis of the density", "program": "our DFT code", "known_error": "In our tests on over 100 crystals, our DFT code's and VASP's mean charges of an element differed by 0.01 e in the median, and by about 0.3 e at most, in perchlorates, where our DFT code's match a calculation with all the electrons."}, "notes": ["A Bader charge is not an oxidation state: in a salt it's usually smaller, and in an alloy it also counts how the atoms share the space.", "Our own script averages the atoms' charges, and gives any maximum of the density on a bond between two like atoms of a non-metal or metalloid to those atoms.", "The values leave out spin–orbit coupling.", "The remaining notes are on the crystal's structure and ground state.", "A real form can lie above another if it is made at high pressure or temperature. DFT can also misrank two forms, as r²SCAN puts rutile above anatase, and hcp Co above bcc.", "r²SCAN puts Eu's filled 4f levels too high, which narrows the gap of a compound of divalent Eu or closes it, and its volume can be 5% too small. It also binds trivalent Eu too weakly, by about 0.6 eV for each Eu atom beyond its usual error, in our test against measurement.", "Beside the open 4f shell of trivalent Ce, Eu or Yb, the gap in r²SCAN usually opens at the 4f levels, and was 4 to 8 times too narrow in our tests on five oxides.", "With spin–orbit coupling a gap in r²SCAN is usually too narrow, so it needn't be nearer the real one than the gap without.", "r²SCAN can choose the wrong magnetic order, or give one to a crystal that really has none."], "caution": "The crystal's structure or ground state is in some doubt; see the notes after the results.", "structure": {"cell": {"a": 6.092, "b": 5.708, "c": 8.239, "beta": 102.32}, "sites": [["Eu", "2a", 0.1575, 0, 0.1887], ["Sn", "2a", 0.3109, -0.0099, 0.7253], ["F", "2a", 0.0567, 0.2078, 0.7111], ["F", "2a", 0.0475, 0.3139, 0.0267], ["F", "2a", 0.1114, 0.7131, 0.7074], ["F", "2a", 0.2634, -0.0009, 0.4822], ["F", "2a", 0.3655, -0.0135, 0.9693], ["F", "2a", 0.4641, 0.7436, 0.2609], ["F", "2a", 0.4403, 0.2684, 0.2692]], "relaxed_in": "r²SCAN", "starting_structure": "a measured one from the Crystallography Open Database"}, "values": {"mean_charges_e": {"Eu": 2.39, "Sn": 2.88, "F": -0.75}, "mean_basin_volumes_Å3": {"Eu": 14.3, "Sn": 9.2, "F": 15.6}}, "ground_state": {"method": "r²SCAN", "program": "our DFT code", "energy_above_hull_meV_per_atom": 8, "magnetic_order": "ferromagnetic", "kind_of_order_is_decided_in_this_method": false}, "notes_on_the_results": {"notes": ["The basins leave out 5% of the cell, where the density is under 0.001 electrons per bohr³.", "The remaining notes are on the crystal's structure and ground state.", "The crystal lies 8 meV per atom above another structure of this formula, one from the Materials Project in space group P2_1/c.", "Its Eu has a moment of about 6 μB, which marks it as trivalent, or nearly so. The real trivalent ion has no moment in its ground state, since its orbital moment, which is left out here, cancels its spin. r²SCAN also puts its one empty majority-spin 4f level at or just above the Fermi level, which closes any real gap or makes it far too narrow.", "The magnetic order is undecided, since the lowest states are too close to rank with confidence."]}, "run_times": {"this_property": ["Our DFT code, r²SCAN single point with Bader charges (18 atoms, 144 k-points, spin-polarised): 3.1 min on 16 vCPUs (AMD EPYC)."]}}